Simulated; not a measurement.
{"formula": "Pd14CuAl", "space_group": "Amm2", "property": "relaxed structure and formation energy", "method": {"name": "r²SCAN", "program": "dft", "known_error": "On alloys and other crystals with few anions or none in our tests, it missed measured formation enthalpies by 0.05 eV per atom and volumes by 1.5% on average. Its competing phases and elements may have used any of our builds. Put on one zero, their energies agreed within 0.13 meV per atom in nine of ten, but about one magnetic run in fifty ended in another state."}, "notes": ["A learned potential took the relaxation's first steps, and DFT finished it. No distortion of lower symmetry was looked for, except any that an order of spins or orbitals brings, so the crystal may be unstable against one.", "The hull is built from a list of measured and predicted phases of these elements, in the same method. Most of those were relaxed by a learned potential and then loosely by DFT, which in a few left the potential's cell as it was.", "In our tests the cohesive energies of 22 transition metals missed by 0.4 eV per atom on average, and a compound carries its elements' errors in proportion.", "The states at the Fermi level are averaged over about 0.1 eV.", "A label such as Pd1 counts that element's sites, in the structure's order.", "The formation energy is relative to fcc Pd (ferromagnetic in r²SCAN, unlike the real metal; the moments lower that metal by about 10 meV per Pd atom), fcc Cu and fcc Al.", "Our list of phases has no other structure of this formula, so none was compared."], "caution": "Some of these results are doubtful; see the notes after them.", "structure": {"cell": {"a": 8.966, "b": 5.539, "c": 9.45}, "sites": [["Pd", "2a", 0, 0, 0.0003], ["Pd", "2a", 0, 0, 0.5], ["Pd", "4c", 0.2509, 0, 0.1711], ["Pd", "4c", 0.252, 0, 0.6706], ["Pd", "4d", 0, 0.2501, 0.2518], ["Pd", "4e", 0.5, 0.249, 0.0978], ["Pd", "8f", 0.2626, 0.2486, 0.9179], ["Cu", "2b", 0.5, 0, 0.342], ["Al", "2b", 0.5, 0, 0.842]], "relaxed_in": "r²SCAN", "before_relaxation": {"source": "a calculated one from the Alexandria database", "space_group": "Amm2", "cell": {"a": 9.079, "b": 5.6, "c": 9.544}, "sites": [["Pd", "2a", 0, 0, 0], ["Pd", "2a", 0, 0, 0.4996], ["Pd", "4c", 0.251, 0, 0.1718], ["Pd", "4c", 0.2519, 0, 0.6712], ["Pd", "4d", 0, 0.25, 0.2512], ["Pd", "4e", 0.5, 0.2493, 0.0986], ["Pd", "8f", 0.2622, 0.2483, 0.9187], ["Cu", "2b", 0.5, 0, 0.3434], ["Al", "2b", 0.5, 0, 0.8432]]}}, "values": {"formation_energy_eV_per_atom": -0.159, "energy_above_hull_meV_per_atom": 32, "cohesive_energy_eV_per_atom": 4.21, "band_gap_eV": 0.0, "states_at_fermi_level_per_eV_per_atom": 1.1, "unenhanced_sommerfeld_coefficient_mJ_per_K2_per_mol_of_atoms": 2.6, "density_g_per_cm3": 11.18, "volume_Å3_per_atom": 14.67, "magnetic_order": "ferromagnetic", "kind_of_order_is_decided_in_this_method": false, "net_moment_μB_per_formula_unit": 3.26, "dimensions_of_bonding": 3, "is_polar": true, "nearest_neighbours_Å": {"Pd–Al": 2.63, "Pd–Cu": 2.64, "Pd–Pd": 2.71}, "neighbours": {"Pd1, Pd2 and Pd5": "12 Pd at 2.72 to 2.84 Å [anticuboctahedron]", "Pd3": "11 Pd at 2.71 to 2.77 Å and 1 Cu at 2.76 Å [cuboctahedron]", "Pd4": "11 Pd at 2.71 to 2.78 Å and 1 Al at 2.75 Å [cuboctahedron]", "Pd6": "2 Cu at 2.69 and 2.79 Å, 2 Al at 2.69 and 2.78 Å and 8 Pd at 2.71 to 2.78 Å [anticuboctahedron]", "Pd7": "1 Al at 2.63 Å, 1 Cu at 2.64 Å and 10 Pd at 2.71 to 2.84 Å [cuboctahedron]", "Cu": "10 Pd at 2.64 to 2.79 Å and 2 Al at 2.77 Å [anticuboctahedron]", "Al": "10 Pd at 2.63 to 2.78 Å and 2 Cu at 2.77 Å [anticuboctahedron]"}, "lowest_mixture_of_other_formulas": [{"formula": "Pd", "share_of_atoms": 0.531}, {"formula": "Pd6Cu2Al", "space_group": "Fmmm", "share_of_atoms": 0.281, "formation_energy_eV_per_atom": -0.371, "structure_is_from": "Alexandria"}, {"formula": "Pd5Al", "space_group": "Pnma", "share_of_atoms": 0.188, "formation_energy_eV_per_atom": -0.463, "structure_is_from": "the Materials Project"}], "energy_above_that_mixture_meV_per_atom": 32}, "notes_on_the_results": {"notes": ["The relaxed crystal is itself among the listed phases, one from Alexandria.", "The magnetic order is undecided, since the lowest states are too close to rank with confidence. DFT often gives a metal weak moments that the real one lacks, so this one's may not be real."]}, "run_times": {"relaxation_and_ground_state": ["The learned potential PET-MAD, first guess at the structure, which DFT may not use (16 atoms): 11 s on 4 vCPUs (AMD EPYC).", "r²SCAN single point, 2 runs (16 atoms): 43 s (48 k-points, spin-polarised) and 59 s (180 k-points, light settings) on 4 vCPUs (Intel Xeon).", "r²SCAN single point, 53 runs: from 10 s (16 atoms, 180 k-points, spin-polarised, light settings) to 2.7 min (32 atoms, 120 k-points, spin-polarised, light settings) on 16 vCPUs, summing to 38 min.", "r²SCAN relaxation (16 atoms, 180 k-points, spin-polarised, 4 steps): 56 s on 16 vCPUs (Intel Xeon).", "r²SCAN single point, 13 runs (spin-polarised, light settings): from 94 s to 6.2 min (both of those: 32 atoms, 90 k-points) on 16 vCPUs, summing to 45 min.", "r²SCAN single point with band energies (16 atoms, 960 k-points, bands at 188 k-points, spin-polarised): 3.2 min on 16 vCPUs (Intel Xeon).", "Together these used 23 vCPU-hours."]}}